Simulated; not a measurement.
{"formula": "YPt3Si2", "space_group": "C2/m", "property": "Bader charges", "method": {"name": "r²SCAN, with Bader's analysis of the density", "program": "our DFT code", "known_error": "In our tests on over 100 crystals, our DFT code's and VASP's mean charges of an element differed by 0.01 e in the median, and by about 0.3 e at most, in perchlorates, where our DFT code's match a calculation with all the electrons."}, "notes": ["Sites are numbered by element in the order of the structure's list, and are given only where an element's atoms differ by 0.05 e or more.", "A Bader charge is not an oxidation state: in a salt it's usually smaller, and in an alloy it also counts how the atoms share the space.", "Our own script averages the atoms' charges, and gives any maximum of the density on a bond between two like atoms of a non-metal or metalloid to those atoms.", "Electrons between the atoms, as in an electride, count as an atom's unless the density has a maximum there.", "The values leave out spin–orbit coupling."], "structure": {"cell": {"a": 16.132, "b": 3.957, "c": 9.886, "beta": 107.43}, "sites": [["Y", "2a", 0, 0, 0], ["Y", "4i", 0.1529, 0, 0.6906], ["Pt", "2d", 0, 0.5, 0.5], ["Pt", "4i", 0.0393, 0, 0.3266], ["Pt", "4i", 0.225, 0, 0.3883], ["Pt", "4i", 0.3258, 0, 0.0487], ["Pt", "4i", 0.3788, 0, 0.8066], ["Si", "4i", 0.201, 0, 0.1327], ["Si", "4i", 0.3626, 0, 0.553], ["Si", "4i", 0.4629, 0, 0.2235]], "relaxed_in": "r²SCAN", "starting_structure": "a calculated one from the Alexandria database"}, "values": {"mean_charges_e": {"Y": 1.85, "Pt": -1.26, "Si": 0.97}, "charges_of_unlike_sites_e": {"Pt1": -1.12, "Pt2": -1.25, "Pt3": -1.32, "Pt4": -1.41, "Pt5": -1.14, "Si1": 0.92, "Si2": 1.07, "Si3": 0.91}, "mean_basin_volumes_Å3": {"Y": 14.4, "Pt": 21.2, "Si": 11.2}}, "ground_state": {"method": "r²SCAN", "program": "our DFT code", "energy_above_hull_meV_per_atom": 5, "magnetic_order": "none"}, "run_times": {"this_property": ["Our DFT code, r²SCAN single point with Bader charges (18 atoms, 375 k-points): 33 s on 16 vCPUs (AMD EPYC)."]}}